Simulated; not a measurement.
{"material": "Fd-3m SrPd₂(111) on Pm-3m ZrIr₃(111)", "family": "joints between two conductors", "design": {"substrate": "ZrIr3", "film": "SrPd2", "fit": 1}, "method": "One abrupt interface between two stoichiometric slabs in vacuum, at 0 K, with the film strained to the substrate. Indices are on the axes of each space group's standard setting. Each crystal was relaxed beforehand in r²SCAN+rVV10 in VASP. The learned potential PET-MAD ranked its faces and endings, and with D3 chose the arrangement, and but for magnetic metals and some other magnets set the film's thinning and inner displacements and each slab's far face, which DFT holds as they are. r²SCAN+rVV10 in our DFT code (PAW, 480 eV, dipole correction) relaxed up to 6 Å on each side of the interface, and the same atoms of each slab alone, for up to three pairs of endings. The values are those of the pair with the highest work of separation less the cost of its two cuts, which is the potential's less what the bare slabs gain in DFT.", "check_against_measurements": {"summary": "The works were compared with published values for 30 pairs. The 6 pairs of solid elements, whose values rest on estimated surface energies, were 0.27 J/m² off (root mean square), but the 24 of a metal on a carbide, nitride or boride, mostly measured as liquid drops and then raised by 28% (the median by which the solid metals' calculated surface energies exceed their liquids' measured surface tensions), were 1.3 J/m² too high on average, and their differences hardly beat predicting none (1.15 against 1.26 J/m²). The work functions of 41 faces, nearly all of elements, were 0.31 eV off, and 0.11 eV too low on average. Works between other compounds, and the distance, are unchecked. About a fifth of the library was added after this comparison: most of its magnets, ordered alloys and semimetals, every crystal of over 24 atoms, and those with Pr, Nd or a noble gas.", "properties": {"work of separation": {"bar": "missed, with an error in a change of 1.18 J/m², against a bar of 0.45 and 1.44 for predicting no change", "least_change_taken_as_resolved": "1.45 J/m²"}, "contact potential": {"bar": "missed, with an error in a change of 0.41 eV, against a bar of 0.30 and 0.82 for predicting no change", "least_change_taken_as_resolved": "0.45 eV"}}}, "warnings": ["Nothing tests how far the two crystals would react in time, or whether this interface could be grown. Other faces, endings or oxygen contents can give very different values."], "substrate": {"formula": "ZrIr3", "space_group": "Pm-3m", "lattice_lengths_A": [3.943, 3.943, 3.943], "face": "(111)", "cells_in_the_ending": 1, "outer_planes_before_relaxing": "ZrIr₃, ZrIr₃ at 2.3 Å", "on_the_relaxed_bare_face": "each element's outermost atom lies at a depth of 0.0 Å for Zr and 0.1 Å for Ir", "bare_work_function_eV": 4.79}, "film": {"formula": "SrPd2", "space_group": "Fd-3m", "lattice_lengths_A": [7.834, 7.834, 7.834], "face": "(111)", "cells_in_the_ending": 1, "outer_planes_before_relaxing": "Pd, Sr at 0.6 Å, Pd₃ at 2.3 Å", "on_the_relaxed_bare_face": "each element's outermost atom lies at a depth of 0.0 Å for Pd and 0.2 Å for Sr", "note": "The lattice lengths are the unstrained crystal's, and the bare levels the strained film's.", "bare_work_function_eV": 2.87}, "fit": "1 cell of SrPd₂(111) on 1 of ZrIr₃(111), with [01-1] along [10-1], in 26.9 Å² and 42 atoms; the film is strained by +0.7% and +0.7% in the plane and −0.4% along its normal", "values": {"work_of_separation_J_per_m2": 3.14, "shortest_distance_across_A": 2.68, "contact_potential_eV": -1.92}, "standard_errors": {}, "definitions": {"work_of_separation_J_per_m2": "The energy to part the interface into two relaxed slabs, with the film still strained.", "shortest_distance_across_A": "The shortest distance between an atom of the substrate and one of the film.", "contact_potential_eV": "The film's work function less the substrate's, on the bare faces that join."}, "search": ["the learned potential PET-MAD, with D3's dispersion, relaxed 32 placings of 2 pairs of endings, and has a work of separation of 3.25 J/m² for this one", "ZrIr₃ ends, before relaxing and in one cell of its face, in ZrIr₃, ZrIr₃ at 2.3 Å", "SrPd₂ ends, before relaxing and in one cell of its face, in Pd, Sr at 0.6 Å, Pd₃ at 2.3 Å"], "other_endings": ["in the same DFT with SrPd₂ ending in Sr, Pd₃ at 1.7 Å, which ranks 1.35 J/m² behind: contact potential −2.76 eV and work of separation 1.80 J/m², with a bare work function of 2.04 eV for SrPd₂ and Sr–Ir nearest across (its joined cell's furthest atom, of Sr, moved 0.97 Å)"], "bonding": "shortest distance across 2.68 Å (Pd–Ir, the film's atom first); contacts within 1.17 times their covalent radii and 0.7 Å of both atoms' shortest: Pd–Ir 11.1 per nm² at 2.68–2.69 Å, Sr–Ir 11.1 per nm² at 3.08 Å", "structure": {"cell_A": [[5.576, 0.0, 0.0], [-2.788, 4.829, 0.0], [0.0, 0.0, 40.32]], "symbols": "Zr Ir Ir Ir Zr Ir Ir Ir Zr Ir Ir Ir Zr Ir Ir Ir Zr Ir Ir Ir Zr Ir Ir Ir Sr Pd Pd Pd Sr Pd Sr Pd Pd Pd Sr Pd Sr Pd Pd Pd Sr Pd", "substrate_atoms": 24, "positions_from_the_learned_potential_A": [[2.79, 1.61, 7.12], [-1.4, 4.02, 7.12], [0.0, 1.61, 7.12], [1.39, 4.02, 7.12], [-0.0, 3.22, 9.32], [4.18, 0.81, 9.33], [2.79, 3.21, 9.33], [1.4, 0.81, 9.33], [-0.0, 0.0, 11.61], [1.39, 2.41, 11.61], [2.79, 0.0, 11.61], [-1.39, 2.41, 11.61], [2.78, 1.61, 13.89], [-1.4, 4.02, 13.88], [-0.0, 1.6, 13.88], [1.4, 4.03, 13.88], [-0.0, 3.22, 16.12], [4.2, 0.79, 16.18], [2.79, 3.24, 16.18], [1.38, 0.79, 16.18], [2.79, 4.83, 18.55], [1.38, 2.42, 18.37], [-0.0, 4.8, 18.37], [-1.37, 2.42, 18.37], [2.79, 4.82, 33.2], [0.0, 4.8, 31.6], [1.38, 2.41, 31.6], [-1.38, 2.41, 31.6], [2.79, 4.82, 29.87], [2.79, 1.6, 29.37], [0.0, 3.2, 28.81], [2.79, 3.21, 27.13], [4.18, 0.79, 27.13], [1.39, 0.79, 27.13], [-0.01, 3.21, 25.43], [2.79, 4.82, 24.91], [2.78, 1.6, 24.32], [-0.0, 1.59, 22.68], [-1.41, 4.02, 22.68], [1.4, 4.02, 22.68], [2.79, 1.6, 20.97], [-0.0, 3.22, 20.52]], "relaxed_positions_A": [[2.79, 1.61, 7.12], [-1.4, 4.02, 7.12], [0.0, 1.61, 7.12], [1.39, 4.02, 7.12], [-0.0, 3.22, 9.32], [4.18, 0.81, 9.33], [2.79, 3.21, 9.33], [1.4, 0.81, 9.33], [0.0, 0.0, 11.61], [1.39, 2.41, 11.61], [2.79, 0.0, 11.61], [-1.39, 2.41, 11.61], [2.79, 1.61, 13.89], [-1.4, 4.02, 13.89], [0.0, 1.6, 13.89], [1.4, 4.03, 13.89], [0.01, 3.22, 16.11], [4.2, 0.79, 16.19], [2.79, 3.24, 16.19], [1.38, 0.79, 16.19], [2.79, 4.83, 18.47], [1.38, 2.42, 18.37], [0.0, 4.78, 18.38], [-1.35, 2.43, 18.38], [2.79, 4.82, 33.27], [0.0, 4.81, 31.67], [1.38, 2.41, 31.68], [-1.38, 2.41, 31.67], [2.79, 4.82, 29.94], [2.79, 1.6, 29.44], [0.0, 3.21, 28.88], [2.79, 3.21, 27.2], [4.18, 0.8, 27.2], [1.4, 0.8, 27.2], [0.0, 3.21, 25.49], [2.79, 4.82, 24.98], [2.79, 1.6, 24.37], [0.0, 1.59, 22.75], [-1.4, 4.02, 22.74], [1.41, 4.02, 22.75], [2.8, 1.6, 20.98], [0.02, 3.2, 20.56]], "largest_force_eV_per_A": 0.011}, "run_times": ["structure search with the learned potential PET-MAD and D3 (42 atoms): 109 s on 16 vCPUs (AMD EPYC).", "r²SCAN+rVV10 relaxation of a slab in our DFT code, 3 runs (18 to 42 atoms): 66 to 352 s each on 16 vCPUs (AMD EPYC).", "r²SCAN+rVV10 single point of a slab in our DFT code, 3 runs (18 to 42 atoms): 58 to 354 s each on 16 vCPUs (AMD EPYC).", "r²SCAN+rVV10 relaxation of a slab in our DFT code, 2 runs (24 to 42 atoms): 36 to 137 s each on 16 vCPUs (AMD EPYC).", "r²SCAN+rVV10 single point of a slab in our DFT code, 2 runs (24 to 42 atoms): 83 to 140 s each on 16 vCPUs (Intel Xeon)."]}